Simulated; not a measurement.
{"series": "Crystals of M(C14H28NSi3)(Et)2 (C14H28NSi3 is C[Si](C)(C)[C-]([Si](C)(C)C)[Si](C)(C)c1ccccn1; Et is C[CH2-])", "what_changes": "the metal M, or the crystal's form", "about": "These values are gathered from the members' own records, and the series may have further members that aren't given here. A pair of members is compared in the methods that have both. The methods disagree on it if two put it in opposite orders, each by more than any stated margin, and it's otherwise too close to tell if one is within that margin. Signs are counted likewise. A percentage is null where the mean size is within the margin. Agreement between methods doesn't show that they're right.", "quantities": [{"quantity": "the static energy of sublimation, in kJ/mol", "methods_and_checks": ["Plane-wave PAW DFT in VASP 6.6.1, at 520 eV, without spin–orbit coupling. rev-vdW-DF2 relaxed the crystal, with its cell and in its starting symmetry unless a mode at Γ proved clearly unstable, and the free molecule. r²SCAN-D4, r²SCAN+rVV10 and, in all but the dearest crystals, PBE0-D4 are single points on those structures. The compound is taken to stay this crystal and to evaporate whole: melting, other crystal forms, the loss of a ligand and decomposition weren't calculated, so a value doesn't show that it can be sublimed. In a check against measurements, rev-vdW-DF2 met our marks for enthalpies and temperatures, but missed our mark for changes between like compounds. They're mostly halides, carbonyls, cyclopentadienyls and β-diketonates, with no amide or alkoxide. Some vibrations, single points and gases' shapes were redone after its first scores. On 69 measured crystals the enthalpy's mean error was 13% in rev-vdW-DF2, 13% in r²SCAN-D4, 19% in r²SCAN+rVV10 and 11% in PBE0-D4, with biases of +8%, +3%, +17% and +3%. Part of that is the measurements', as two of one compound differ by 13% on average, in the 39 that have several. In rev-vdW-DF2 the change between 92 like pairs was off by 14 kJ/mol (81% of its mean size), with the right sign in 40 of the 53 changes of 10 kJ/mol or more. On 29, the kelvins at which a measured pressure is reached were off by 8%, 12%, 8% and 12%, in that order of methods, and the pressures by a mean 1.0, 1.6, 1.0 and 1.7 powers of ten. For the 16 metal-organics, hypothetical packings included, log10 of the calculated pressure over the measured one averaged +1.2, +1.9, +0.1 and +2.4, and 9 M(acac)3's entropies of sublimation were 12 to 20% too high, which r²SCAN+rVV10's high enthalpies offset. Hypothetical packings were off by 24% in 25 enthalpies and 15% in 6 temperatures, in rev-vdW-DF2. The worst temperature, ZrBr4's, was off by -44%."], "members": [{"member": "Al(C14H28NSi3)(Et)2 in P-1, COD 4061618", "rev-vdW-DF2": 138.2, "r²SCAN-D4": 123.8, "r²SCAN+rVV10": 139.1, "PBE0-D4": 119.5}, {"member": "Ga(C14H28NSi3)(Et)2 in P-1, hypothetical, packed as its analogue in COD 4061618", "rev-vdW-DF2": 135.8, "r²SCAN-D4": 122.8, "r²SCAN+rVV10": 136.6, "PBE0-D4": 119.7}], "agreement": {"margin": 2.0, "all methods": {"on_each_member's_sign": {"agree": 2, "disagree": 0}, "on_each_pair's_order": {"agree": 0, "disagree": 0, "too_close_to_tell": 1}}, "r²SCAN-D4 against rev-vdW-DF2": {"on_each_member's_sign": {"agree": 2, "disagree": 0}, "on_each_pair's_order": {"agree": 0, "disagree": 0, "too_close_to_tell": 1}, "mean_difference": -13.7, "mean_absolute_difference_as_percent_of_the_mean_size": 10.0, "mean_absolute_difference_in_changes_between_members_as_percent_of_their_mean_size": 58.3}, "r²SCAN+rVV10 against rev-vdW-DF2": {"on_each_member's_sign": {"agree": 2, "disagree": 0}, "on_each_pair's_order": {"agree": 1, "disagree": 0}, "mean_difference": 0.85, "mean_absolute_difference_as_percent_of_the_mean_size": 0.6, "mean_absolute_difference_in_changes_between_members_as_percent_of_their_mean_size": 4.2}, "PBE0-D4 against rev-vdW-DF2": {"on_each_member's_sign": {"agree": 2, "disagree": 0}, "on_each_pair's_order": {"agree": 0, "disagree": 0, "too_close_to_tell": 1}, "mean_difference": -17.4, "mean_absolute_difference_as_percent_of_the_mean_size": 12.7, "mean_absolute_difference_in_changes_between_members_as_percent_of_their_mean_size": 108.3}}}]}